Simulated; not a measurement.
{"formula": "Mn3Au5", "space_group": "P4/mmm", "property": "orbital make-up of the electronic states", "method": {"name": "r²SCAN, with Löwdin's projections of the states", "program": "our DFT code", "known_error": "In our tests on 61 crystals, our DFT code and VASP agreed within 0.05 eV on a centre and 1 point on a share nine times in ten, but another choice of orbitals often changes a share by 10 to 60% of itself, and typically moves a centre by 0.1 eV, or by 0.3 for an early metal's d and 0.7 for a metal's p."}, "notes": ["Our DFT code projects the states on free atoms' orbitals, made orthogonal by Löwdin's method, and our own script averages over energy, so counts and shares are approximate.", "A shell's centre is the mean energy of the middle 80% of its filled states, over all its element's atoms, and its marks are the means around their 10% and 90% points. Its count includes its share of the bonds, so a formally empty shell has one too.", "Energies are from the Fermi level, and states are counted down to −12 eV. A shell may have gaps between its marks, so its centre is a mean and needn't be a level. Weight in a distant band can pull a mark far out, and the centre too.", "Densities of states are of both spins, and are converged to about 5%, except beside narrow peaks and in dips. Those at the Fermi level are averaged over about 0.1 eV, so beside a steep edge they take in its tail.", "These states are calculated without spin–orbit coupling, which would split Au 5d.", "The remaining notes are on the crystal's structure and ground state.", "r²SCAN can give a metal moments that are too large, or that the real one lacks, and can choose the wrong order.", "r²SCAN's large moments on Mn made several metals' volumes over 5% too large in our tests."], "caution": "Some of these results are doubtful; see the notes after them.", "structure": {"cell": {"a": 3.379, "c": 11.681}, "sites": [["Mn", "1a", 0, 0, 0], ["Mn", "2h", 0.5, 0.5, 0.3726], ["Au", "1b", 0, 0, 0.5], ["Au", "2g", 0, 0, 0.2562], ["Au", "2h", 0.5, 0.5, 0.1204]], "relaxed_in": "r²SCAN", "starting_structure": "a calculated one from the Alexandria database"}, "values": {"filled_shells": {"Mn 3d": {"electrons_per_atom": 5.5, "centre_eV": -3.33, "lower_mark_eV": -5.6, "upper_mark_eV": -1.8}, "Au 5d": {"electrons_per_atom": 9.7, "centre_eV": -4.83, "lower_mark_eV": -6.5, "upper_mark_eV": -2.9}}, "states_at_the_fermi_level_per_eV_per_atom": 0.33, "mean_states_per_eV_per_atom_in_ranges_from_the_fermi_level": {"−1.5 to 0 eV": 0.33, "−0.3 to 0 eV": 0.36, "0 to 0.3 eV": 0.31, "0 to 1.5 eV": 0.33}, "shares_at_the_fermi_level_percent": {"Mn 3d": 31, "Au 5d": 11, "the rest": 59}, "states_at_the_fermi_level_per_eV_per_atom_of_its_element": {"Mn 3d": 0.27, "Au 5d": 0.056}}, "ground_state": {"method": "r²SCAN", "program": "our DFT code", "energy_above_hull_meV_per_atom": 2, "magnetic_order": "antiferromagnetic"}, "notes_on_the_results": {"notes": ["Within 1.5 eV of the Fermi level the density of states, per eV and atom and averaged over about 0.1 eV, is highest (0.88) at the upper end of that range. Within 1.5 eV of the Fermi level it is lowest (0.26) at +0.45 eV.", "The rest of the states lies in shells that aren't named, such as most elements' outer s, or in no orbital, as between the atoms. At the Fermi level it is so large that the named shells are a poor description. Most metals' empty p shells aren't projected on, so their neighbours' counts and shares take in part of that weight."]}, "run_times": {"this_property": ["Our DFT code, r²SCAN single point with density of states (16 atoms, 363 k-points, 1,083-point k-mesh for the density of states, spin-polarised): 77 s on 16 vCPUs (AMD EPYC)."]}}